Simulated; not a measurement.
{"formula": "LiCa2HgF8", "space_group": "P-1", "property": "effective masses", "method": {"name": "r²SCAN without spin–orbit coupling or phonons, as the bare bands' conductivity masses, averaged over each edge's carriers at 300 K", "program": "The DFT code and BoltzTraP2 26.3.1"}, "notes": ["A carrier's mass is the harmonic mean over directions.", "The distance to the next band is the least at one k-point, among the states within 0.1 eV of the edge.", "A density-of-states mass is that of one band with both spins which would hold as many carriers.", "The moments are held in their order, which a real crystal may have lost at 300 K. Another order, even of nearly the same energy, can halve or double a heavy mass.", "Values are capped at 50 mₑ. A heavier mass is only rough, and the interpolation's noise can make it far too light.", "Coordinates of k are in the reciprocal axes of the conventional cell.", "The remaining notes are on the crystal's structure and ground state.", "r²SCAN can choose the wrong magnetic order, or give one to a crystal that really has none."], "caution": "Some of these results are doubtful; see the notes after them.", "structure": {"cell": {"a": 3.94, "b": 5.305, "c": 7.745, "alpha": 83.28, "beta": 88.68, "gamma": 83.17}, "sites": [["Li", "1a", 0, 0, 0], ["Ca", "2i", 0.4929, 0.4585, 0.7765], ["Hg", "1b", 0, 0, 0.5], ["F", "2i", 0.038, 0.2229, 0.7733], ["F", "2i", 0.0548, 0.2788, 0.2936], ["F", "2i", 0.407, 0.7556, 0.9614], ["F", "2i", 0.4503, 0.7514, 0.4813]], "relaxed_in": "r²SCAN", "starting_structure": "a calculated one from the Alexandria database"}, "values": {"electron_mass_mₑ": 10, "electron_masses_by_direction_mₑ": {"at 2° from [1−10]": 4.0, "at 24° from [110]": 28, "at 16° from c": "over 50"}, "electron_density_of_states_mass_mₑ": 8.9, "effective_density_of_conduction_states_at_300_K_per_cm3": 6.6e+20, "conduction_bottom_at": "near k = (0.16, 0.2, −0.24)", "distance_to_the_next_conduction_band_of_its_spin_eV": 4.16, "distance_to_the_conduction_bottom_of_the_other_spin_eV": 3.93, "hole_mass_mₑ": 7.2, "hole_masses_by_direction_mₑ": {"at 9° from the normal to the ac plane": 4.8, "at 16° from c": 7.0, "at 15° from a": 15}, "hole_density_of_states_mass_mₑ": 8.8, "effective_density_of_valence_states_at_300_K_per_cm3": 6.5e+20, "valence_top_at": "near k = (−0.4, 0.08, 0.51)", "distance_to_the_next_valence_band_of_its_spin_eV": 0.01, "distance_to_the_valence_top_of_the_other_spin_eV": 0.02}, "ground_state": {"method": "r²SCAN", "program": "dft", "energy_above_hull_meV_per_atom": 71, "magnetic_order": "ferromagnetic", "kind_of_order_is_decided_in_this_method": false}, "notes_on_the_results": {"notes": ["Electrons, whose edge lies at a point near k = (0.16, 0.2, −0.24): 4.01 mₑ at 2° from [1−10], 28.5 at 24° from [110] and 100 at 16° from c, with a harmonic mean of 10.2. Their density-of-states mass, that of one band with both spins which would hold as many carriers as all their valleys do, is 8.87 mₑ. At the edge's own wavevector, the next band of its spin lies 4.80 eV higher. Among the states within 0.1 eV of the edge, that vertical distance falls to about 4.16 eV. The other spin's edge lies about 3.93 eV higher.", "HSE06 puts the valence top near k = (−0.48, 0.04, 0.2), so the holes' masses may differ from these.", "The gap of these bands, 0.66 eV, is well under HSE06's, 1.83, so their edges may be other states than the real ones, or have other shapes.", "The remaining notes are on the crystal's structure and ground state.", "The magnetic order is undecided, since the lowest states are too close to rank with confidence.", "The gap depends on the order: in r²SCAN and on the same k-points, another state, with opposed spins and no net moment, has a gap that is 0.09 eV wider.", "At its size, the gap in r²SCAN is typically 20 to 40% too narrow, by our tests, and can be under half the real one."], "on_the_method": {"known_error": "We have no test on magnets or on bands as narrow as its electrons' and holes', whose masses depend strongly on the functional, and whose real carriers often hop as small polarons."}}, "run_times": {"this_property": ["r²SCAN single point with band energies, 6 runs (12 atoms, 240 k-points, spin-polarised): from 12 s (bands at 312 k-points) to 30 s (bands at 320 k-points) on 16 vCPUs, summing to 1.9 min.", "BoltzTraP2, band interpolation and Boltzmann transport (12 atoms, 10 bands, 579 irreducible k-points): 14 s on 4 vCPUs (Intel Xeon).", "Together these used 31 vCPU-minutes."]}}